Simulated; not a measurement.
{"formula": "Y3MgRhIr2In2", "space_group": "Amm2", "property": "plasma frequency and Fermi velocity", "method": {"name": "r²SCAN", "program": "The DFT code and BoltzTraP2 26.3.1", "known_error": "In our tests on 28 metals, its plasma frequencies missed the measured ones by 13% in the median and were mostly too high, most of all in the magnets Fe and FeSn, at 1.7 and 2.6 times the measured."}, "notes": ["BoltzTraP2 interpolated the bands from 480 irreducible k-points. The sums over the Fermi surface are at 300 K, without spin–orbit coupling. The plasma frequency is Drude's, unscreened. All electrons are taken to have one mean free path λ, which isn't calculated. Correlations that make electrons heavier are left out."], "values": {"plasma_frequency_eV": 2.98, "rms_fermi_velocity_1e5_m_per_s": 3.38, "resistivity_times_mean_free_path_1e-16_ohm_m2": 21.0, "lowest_plasma_frequency_eV": 2.56, "highest_plasma_frequency_eV": 3.63, "resistivity_times_mean_free_path_along_best_axis_1e-16_ohm_m2": 13.6, "resistivity_times_mean_free_path_along_worst_axis_1e-16_ohm_m2": 29.7}, "structure": {"cell": {"a": 3.959, "b": 12.911, "c": 7.379}, "sites": [["Y", "2a", 0, 0, 0], ["Y", "4d", 0, 0.2084, 0.3911], ["Mg", "2b", 0.5, 0, 0.3488], ["Rh", "2a", 0, 0, 0.5992], ["Ir", "4e", 0.5, 0.1628, 0.0988], ["In", "4e", 0.5, 0.1276, 0.7166]], "relaxed_in": "r²SCAN", "starting_structure": "a calculated one from the Open Quantum Materials Database"}, "ground_state": {"method": "r²SCAN", "program": "dft", "energy_above_hull_meV_per_atom": 13, "magnetic_order": "none"}, "notes_on_the_results": {"notes": ["The plasma frequency is 3.63 eV along a, 2.62 along b and 2.56 along c, with a root mean square of 2.98. On their own k-mesh, these sums have 0.62 states per eV and atom at the Fermi level.", "The resistivity times λ is 13.6 × 10⁻¹⁶ Ω m² along a, 28.2 along c and 29.7 along b, with a harmonic mean of 21.0."]}, "run_times": {"this_property": ["r²SCAN single point with band energies (9 atoms, 240 k-points, bands at 79 k-points): 31 s on 4 vCPUs (AMD EPYC).", "r²SCAN single point with band energies, 4 runs (9 atoms, 240 k-points): from 16 s (bands at 195 k-points) to 31 s (bands at 320 k-points) on 16 vCPUs (AMD EPYC), summing to 90 s.", "BoltzTraP2, band interpolation and Boltzmann transport, 3 runs (9 atoms, 7 bands): from 4 s (79 irreducible k-points) to 6 s (480 irreducible k-points) on 4 vCPUs (Intel Xeon), summing to 14 s.", "Together these used 27 vCPU-minutes."]}}